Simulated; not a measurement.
{"formula": "CdVBr4", "space_group": "C2/m", "property": "band gap", "method": {"name": "HSE06, without phonons or spin–orbit coupling", "program": "dft", "known_error": "In our tests on 44 magnetic insulators of 3d metals, HSE06 missed the measured gap, mostly an edge of absorption, by 0.7 eV on average, and was usually too wide."}, "notes": ["Whether the gap is direct is judged in the zone of the magnetic cell, which is twice as large as the crystal's primitive cell and folds its bands.", "Excitations within a partly filled d shell can absorb light far below this gap.", "The remaining notes are on the crystal's structure and ground state.", "r²SCAN+U+rVV10 can choose the wrong magnetic order, or give one to a crystal that really has none."], "values": {"band_gap_eV": 3.13, "gap_type": "indirect", "least_direct_gap_eV": 3.21, "sizes_of_the_largest_moments_within_atomic_spheres_μB": {"V": 2.6}}, "structure": {"cell": {"a": 14.171, "b": 3.891, "c": 6.783, "beta": 118.77}, "sites": [["Cd", "2a", 0, 0, 0], ["V", "2d", 0, 0.5, 0.5], ["Br", "4i", 0.1206, 0, 0.4666], ["Br", "4i", 0.3766, 0, 0.0563]], "relaxed_in": "r²SCAN+U+rVV10 (U = 1 eV on V)", "starting_structure": "a calculated one from the Alexandria database"}, "ground_state": {"method": "r²SCAN+U+rVV10", "program": "dft", "energy_above_hull_meV_per_atom": 5, "band_gap_eV": 2.43, "magnetic_order": "antiferromagnetic"}, "run_times": {"this_property": ["HSE06 single point with band energies (12 atoms, 36 k-points, bands at 6 k-points, spin-polarised): 55 s on 16 vCPUs (Intel Xeon)."]}}